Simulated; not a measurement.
{"formula": "Mg2B24C", "space_group": "P-4n2", "property": "surface energy and band edges", "of": {"face": "(1 1 0)", "terminations": ["half a plane of B, with Mg at 0.08 Å beneath it as cut", "half a plane of B, with 2 B at 0.52 Å beneath it as cut"]}, "method": {"name": "r²SCAN on a slab, with HSE06 for the band edges that are marked so", "program": "dft", "known_error": "In our tests on ten faces, ionisation energies were on average 0.4 eV off in HSE06 and 0.8 in r²SCAN, and up to 1.1 and 1.7 too low (MgO), and seven faces' affinities 0.3 and 0.4 eV off on average, and up to 0.9 and 1.2; the surface energy is untested."}, "notes": ["The band edges given are the crystal's own.", "Broken B–B bonds may be left dangling, and a face that rebonds can have a far lower energy and other band edges.", "The surface stress is rough: in our test on one face of a metal, it went from 0.8 to 1.9 N/m with the mesh and the thickness.", "The cut leaves half of one plane on each side, and a face that ends in a whole plane can have very different values.", "The cut breaks 34.2 B–B (1.68 to 2.08 Å) and 12.5 Mg–B (2.12 to 2.47 Å) bonds per nm², for the two new faces together.", "The slab's two sides differ, so its energy and stress are their means, and any pair of numbers is in the order of the terminations.", "The slab is bare and stoichiometric. A learned potential (PET-OMat) chose its cut and starting positions, from which r²SCAN relaxed it, with its middle held. A reconstruction may have been missed.", "The remaining notes are on the crystal's structure and ground state.", "The gap in r²SCAN is typically 20 to 30% too narrow, by our tests."], "caution": "Some of these results are doubtful; see the notes after them.", "values": {"mean_surface_energy_J_per_m2": 3.11, "ionisation_energy_eV": [4.52, 6.55], "electron_affinity_eV": [1.78, 3.81], "ionisation_energy_hse06_eV": [4.82, 7.01], "electron_affinity_hse06_eV": [1.43, 3.62], "work_function_eV": [3.73, 5.77], "mean_tensile_surface_stress_averaged_over_directions_N_per_m": 0.4, "outer_atoms_move_out_from_slab_middle_A": [{"B": -0.44}, {"B": -0.04}]}, "structure": {"cell": {"a": 8.947, "c": 5.077}, "sites": [["Mg", "2a", 0, 0, 0], ["Mg", "2c", 0, 0.5, 0.25], ["B", "8i", 0.0778, 0.2407, 0.9153], ["B", "8i", 0.0797, 0.3252, 0.5985], ["B", "8i", 0.0926, 0.7692, 0.0874], ["B", "8i", 0.0985, 0.6938, 0.4164], ["B", "8i", 0.116, 0.1283, 0.6245], ["B", "8i", 0.2354, 0.2514, 0.4149], ["C", "2b", 0, 0, 0.5]], "relaxed_in": "r²SCAN", "starting_structure": "a calculated one from the Materials Project", "slab": {"atoms": 162, "thickness_A": 19.0, "surface_cell": {"a": 5.08, "b": 12.65, "gamma": 90.0}}}, "ground_state": {"method": "r²SCAN", "program": "dft", "energy_above_hull_meV_per_atom": 0, "magnetic_order": "none"}, "notes_on_the_results": {"notes": ["Relaxing forms new B–B bonds of 1.73 Å in place of severed ones.", "It moves B atoms by up to 1.5 Å, so the values are of a face that has rearranged, and may no longer end as it was cut.", "The slab has no gap, because its faces have states of their own or charge passes between them. Moments or a larger reconstruction could open a gap and lower the energy.", "HSE06 was run on a mesh that is coarse for a slab with no gap, so its band edges are less sure.", "Another cut of this face gives 3.09 J/m², as the mean of its two sides."]}, "run_times": {"this_property": ["The learned potential PET-OMat, first guess at the structure, which DFT may not use (54 atoms): 16 s on 4 vCPUs (AMD EPYC).", "The learned potential PET-OMat, screening and relaxations of candidate slabs, 5 runs: from 9 s (at most 128 atoms) to 8.6 min (at most 200 atoms, 4 faces) on 16 vCPUs, summing to 19 min.", "r²SCAN single point, 33 runs: from 16 s (54 atoms, 108 k-points) to 9.7 min (216 atoms, 49 k-points, cell with vacuum) on 16 vCPUs (AMD EPYC), summing to 84 min.", "r²SCAN single point, 3 runs (54 atoms): from 24 s (36 k-points) to 29 s (32 k-points) on 4 vCPUs (AMD EPYC), summing to 80 s.", "r²SCAN relaxation in a fixed cell, 12 runs (cell with vacuum): from 48 s (108 atoms, 8 k-points, 8 steps) to 4.8 min (162 atoms, 24 k-points, 8 steps) on 16 vCPUs (AMD EPYC), summing to 26 min.", "r²SCAN single point with band energies, 3 runs (cell with vacuum): from 1.7 min (162 atoms, 18 k-points, bands at 22 k-points) to 4.7 min (216 atoms, 16 k-points, bands at 20 k-points) on 16 vCPUs (AMD EPYC), summing to 11 min.", "r²SCAN single point with band energies, 2 runs (54 atoms, bands at 1 k-point): 16 s (16 k-points) and 26 s (45 k-points) on 4 vCPUs (AMD EPYC).", "HSE06 single point with band energies (54 atoms, 45 k-points, bands at 1 k-point): 94 s on 16 vCPUs (AMD EPYC).", "HSE06 single point, 3 runs (108 atoms, 8 k-points, cell with vacuum): 30 to 57 min each on 16 vCPUs (AMD EPYC), summing to 2.1 h.", "HSE06 single point, 2 runs (162 atoms, cell with vacuum): 44 min (4 k-points) and 61 min (9 k-points) on 32 vCPUs (AMD EPYC).", "Together these used 127 vCPU-hours.", "These runs were for 6 cuts of its faces together."]}}